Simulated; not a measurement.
{"formula": "ZnSe", "space_group": "R3m", "property": "relaxed structure and formation energy", "method": {"name": "r²SCAN", "program": "dft", "known_error": "On compounds other than oxides and halides in our tests, it missed measured formation enthalpies by 0.06 eV per atom and volumes by 1.6% on average. Its competing phases and elements may have used any of our builds. Put on one zero, their energies agreed within 0.13 meV per atom in nine of ten, but about one magnetic run in fifty ended in another state."}, "notes": ["A learned potential took the relaxation's first steps, and DFT finished it. No distortion of lower symmetry was looked for, except any that an order of spins or orbitals brings, so the crystal may be unstable against one.", "The hull is built from a list of measured and predicted phases of these elements, in the same method. Most of those were relaxed by a learned potential and then loosely by DFT, which in a few left the potential's cell as it was.", "A label such as Zn1 counts that element's sites, in the structure's order.", "The formation energy is relative to hcp Zn and trigonal Se.", "The gap in r²SCAN is typically 20 to 30% too narrow, by our tests."], "values": {"formation_energy_eV_per_atom": -0.849, "energy_above_hull_meV_per_atom": 0, "cohesive_energy_eV_per_atom": 2.85, "band_gap_eV": 1.88, "gap_is_direct": true, "least_direct_gap_eV": 1.88, "density_g_per_cm3": 5.27, "volume_Å3_per_atom": 22.74, "magnetic_order": "none", "dimensions_of_bonding": 3, "is_polar": true, "nearest_neighbours_Å": {"Zn–Se": 2.45}, "neighbours": {"Zn1, Zn2, Zn3, Zn4, Zn5 and Zn6": "4 Se at 2.45 to 2.46 Å [ZnSe₄ tetrahedron]", "Se1, Se2, Se3, Se4, Se5 and Se6": "4 Zn at 2.45 to 2.46 Å"}, "lowest_mixture_of_other_formulas": [{"formula": "ZnSe2", "space_group": "Pa-3", "share_of_atoms": 0.75, "formation_energy_eV_per_atom": -0.432, "structure_is_from": "the Materials Project"}, {"formula": "Zn", "share_of_atoms": 0.25}], "energy_above_that_mixture_meV_per_atom": -526}, "measured": ["Measured on ZnSe (zincblende, F-43m): band gap 2.7 eV (298 K).", "Measured on ZnSe (F-43m): band gap 2.6 eV (300 K).", "Measured on ZnSe (zincblende, F-43m): band gap 2.82 eV (direct).", "Measured on ZnSe (zincblende, F-43m): band gap 2.82 eV (0 K).", "Measured on ZnSe (F-43m): band gap 2.7 eV (bulk).", "Measured on ZnSe (F-43m): cohesive energy 2.58 eV per atom (heats of formation).", "Measured on ZnSe (phase not stated): cohesive energy 125 kcal/mol (four-coordinate structure).", "Measured on ZnSe (F-43m): density 5.26 g/cm³ (300 K).", "Measured on ZnSe (F-43m): density 5.266 g/cm³.", "Measured on ZnSe (zincblende, F-43m): density 5.27 g/cm³.", "Measured on ZnSe (F-43m): formation enthalpy -163 kJ/mol.", "Measured on ZnSe (F-43m): formation enthalpy -163.2 kJ/mol (298 K).", "Measured on ZnSe (F-43m): volume 22.55 Å³/atom (diffraction).", "Measured on ZnSe (F-43m): volume 22.76 Å³/atom (diffraction)."], "structure": {"cell": {"a": 4.004, "c": 58.965}, "sites": [["Zn", "3a", 0, 0, 0], ["Zn", "3a", 0, 0, 0.1112], ["Zn", "3a", 0, 0, 0.2224], ["Zn", "3a", 0, 0, 0.3889], ["Zn", "3a", 0, 0, 0.6112], ["Zn", "3a", 0, 0, 0.8334], ["Se", "3a", 0, 0, 0.0416], ["Se", "3a", 0, 0, 0.1528], ["Se", "3a", 0, 0, 0.264], ["Se", "3a", 0, 0, 0.4306], ["Se", "3a", 0, 0, 0.6528], ["Se", "3a", 0, 0, 0.8751]], "relaxed_in": "r²SCAN", "before_relaxation": {"source": "a calculated one from the Alexandria database", "space_group": "R3m", "cell": {"a": 4.054, "c": 59.695}, "sites": [["Zn", "3a", 0, 0, 0], ["Zn", "3a", 0, 0, 0.1112], ["Zn", "3a", 0, 0, 0.2223], ["Zn", "3a", 0, 0, 0.3889], ["Zn", "3a", 0, 0, 0.6112], ["Zn", "3a", 0, 0, 0.8334], ["Se", "3a", 0, 0, 0.0416], ["Se", "3a", 0, 0, 0.1527], ["Se", "3a", 0, 0, 0.2639], ["Se", "3a", 0, 0, 0.4306], ["Se", "3a", 0, 0, 0.6528], ["Se", "3a", 0, 0, 0.8751]]}}, "notes_on_the_results": {"notes": ["Through its 4 Se, each Zn shares corners with 12 Zn (Zn–Se–Zn 109 to 110°).", "Another structure of this formula, a measured one (COD 9008857) in space group F-43m, lies 1 meV per atom below the crystal, which counts as a tie, and has nearly the same volume.", "No moments survive from a start with parallel spins.", "The band gap is direct, at Γ."]}, "run_times": {"relaxation_and_ground_state": ["The learned potential PET-MAD, first guess at the structure, which DFT may not use (12 atoms): 10 s on 4 vCPUs (Intel Xeon).", "r²SCAN single point, 2 runs (12 atoms): 20 s (49 k-points, spin-polarised) and 29 s (196 k-points) on 4 vCPUs (AMD EPYC).", "r²SCAN relaxation (12 atoms, 49 k-points, 3 steps): 18 s on 4 vCPUs (AMD EPYC).", "r²SCAN single point with band energies, 2 runs (12 atoms, 49 k-points): 14 s (bands at 3 k-points) and 21 s (bands at 28 k-points) on 4 vCPUs (AMD EPYC).", "Together these used 7.5 vCPU-minutes."]}}